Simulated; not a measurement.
{"formula": "IrPt", "space_group": "R-3m", "property": "barrier to an atom's migration", "of": {"atom": "Ir", "mechanism": "vacancy", "path": "the easiest"}, "method": {"name": "r²SCAN in a supercell, on paths from nudged elastic bands in the learned potential PET-MAD", "program": "The DFT code, with UPET 0.3.1 and ASE 3.30 for the paths", "known_error": ""}, "notes": ["The barrier is the least energy, above the lowest form of one isolated vacancy, at which the hops that were found join into an endless path. The energy to make the vacancy, its binding to other defects, and zero-point motion are left out.", "The supercell has 64 atoms and repeats every 11.0 Å, with the crystal's lattice held. The vacancy is neutral, since the crystal is a metal.", "The potential's own figures and the size corrections come from structures that the learned potential PET-MAD relaxed and DFT didn't. The potential was trained on r²SCAN.", "Each energy has its own size correction, for the strain between the defect and its periodic copies, which the potential finds in a cell of 256 atoms.", "Fixed settings of the search for hops, unless a run says otherwise: BFGS relaxes the defect's forms to 0.015 eV/Å or for 150 steps, whichever comes first. Each hop is first relaxed halfway along, in up to 5 of the roomiest ways past the atoms in between. Only hops that may bear on a barrier, and a few more, get a band, by one of those ways. Another way gets one only if its middle lies below that band's top, so a lower way can be missed. A band starts with 5 to 9 images between its ends, and has springs of 1 eV/Å² and the improved tangent. FIRE moves it to 0.3 eV/Å or for 25 steps, and then, with its top image climbing and looser limits for the others, to 0.04 eV/Å or for 80 steps. A band that passes a resting place is split there. A top image that hasn't settled is then moved on its own, by BFGS. A hop is given up if its ends relax to other places, if over 0.12 eV/Å is left on its top image, or if an atom jumps over 2.2 Å between images. In a larger cell BFGS relaxes each form and saddle to 0.01 eV/Å or for 110 steps, with a saddle kept from moving along its unstable mode, or along its band if none is found. It counts as lost there if its fastest atom's distance to one of its 4 nearest neighbours changes by over 0.3 Å. Any band still running 120 minutes into the search is stopped, and so is any relaxation at 180 minutes.", "Fixed settings of the denser bands in PET-MAD: up to 12 hops that still have no saddle, and may decide the easiest path or the barrier that was asked for, get such bands from two starts, and keep the lower. Those have 7 to 35 images between their ends, whatever number the run has set, and springs of 5 eV/Å². FIRE moves them whole for up to 250 steps, and only then do their top images climb, by BFGS. They are given up 220 minutes into the search, and in this potential the search's other two limits on time are 180 minutes longer than usual.", "Fixed settings of DFT's correction of a hop: it takes up to 10 quasi-Newton steps, which start from the potential's force constants and move no atom over 0.2 Å. They end once the next is predicted to change the energy by under 0.02 eV, or 0.06 after the last that is allowed, and that change is added. A saddle whose first forces reach 0.15 eV/Å (rms) is also tested by a step off it, if any step is left.", "The values leave out spin–orbit coupling."], "caution": "Some of these results are doubtful; see the notes after them.", "values": {"barrier_eV": 2.06, "path_crosses_the_crystal": "in the ab plane", "hops_calculated_in_DFT": [{"between": "two Ir sites", "length_Å": 2.65, "saddle_above_the_lowest_form_eV": 2.06}, {"between": "two Ir sites", "length_Å": 2.75, "direction": "along a", "saddle_above_the_lowest_form_eV": 2.08}], "neighbours_of_the_moving_atom": {"at_the_limiting_saddle": "8 Ir at 2.53 to 2.87 Å and 6 Pt at 3.56 to 3.97 Å", "nearest_other_atom_there": "Ir at 3.63 Å", "nearest_Ir_there_had_they_not_moved": "2.35 to 3.05 Å", "nearest_Ir_when_it_is_on_its_lattice_site": "9 at 2.65 to 2.75 Å"}, "size_correction_in_the_barrier_eV": 0.15, "by_the_learned_potential_alone": {"barrier_eV": 2.02, "energies_along_the_limiting_hop_without_size_correction_eV": [0.0, 0.52, 1.55, 1.87, 1.64, 0.58, 0.0], "limiting_hop_bows_by_Å": 0.0}}, "structure": {"cell": {"a": 2.752, "c": 26.999}, "sites": [["Ir", "6c", 0, 0, 0.1273], ["Pt", "6c", 0, 0, 0.3768]], "relaxed_in": "r²SCAN", "starting_structure": "a calculated one from the Alexandria database"}, "ground_state": {"method": "r²SCAN", "program": "dft", "energy_above_hull_meV_per_atom": 25, "magnetic_order": "none"}, "notes_on_the_results": {"notes": ["For the vacancy, DFT's energy is that of a structure which the potential relaxed and DFT didn't, since DFT's forces on it were already small. Only hops between Ir's own sites were tried, though in an alloy a path through another element's may be lower.", "On the potential's vacancy and saddle, r²SCAN found forces of 0.10 eV/Å (rms). Relaxing the saddle in r²SCAN moved atoms by up to 0.03 Å. That took 1 step for the saddle.", "No barrier is given for all three directions, since Ir's sites don't join up in all three directions by hops of up to 6.3 Å, the longest that the search follows.", "In the supercell the potential has 1.87 eV for the saddle that limits its own easiest path, and on the same structures, with no atom moved, a second potential, PET-OMat, has 2.04 eV.", "The search follows a limited number of forms and hops, and can miss a lower path. Of 3 candidate hops, 2 were followed to a saddle.", "The remaining notes are on the crystal's structure and ground state.", "Learned potentials relaxed some other structures of this formula and put them higher, and DFT didn't calculate them, so one may still be lower."]}, "run_times": {"this_property": ["The learned potential PET-MAD, relaxations and nudged elastic bands for a vacancy's hops, then single points of the smaller cell in PET-OMat (63 atoms, at least 2 paths, minima and saddles relaxed again with 255 atoms): 2.8 min on 16 vCPUs (AMD EPYC).", "The learned potential PET-MAD, finite-difference Hessian to precondition DFT's steps, 3 runs (63 atoms): 46 to 55 s each on 4 vCPUs (Intel Xeon), summing to 2.5 min.", "r²SCAN single point, 5 runs (63 atoms, 4×4×4 k-mesh): 36 s to 4.4 min each on 16 vCPUs, summing to 14 min.", "Together these used 4.6 vCPU-hours."]}}